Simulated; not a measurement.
{"formula": "VS", "space_group": "Cmcm", "property": "vacancy", "of": {"defect": "V vacancy", "charge": 0}, "method": {"name": "r²SCAN supercell, relaxed in a fixed cell", "program": "dft", "known_error": "In 25 pure metals the vacancy's energy was 0.3 eV from the measured one on average and up to 1.1 eV off, and five vacancies other than O's in compounds with a gap were 0.2 to 1.1 eV too low; no alloy or metallic compound was checked, and of magnetic compounds only two oxides, whose O vacancies were 0.3 and 0.9 eV too high."}, "notes": ["It is in an antiferromagnetic supercell of 64 atoms that repeats every 11.0 Å.", "In the compound the chemical potential of V is at most its element's, and wherever it is lower, the vacancy costs less by as much.", "Only the neutral defect was calculated, though in a crystal with a gap a charged one may cost less.", "The remaining notes are on the crystal's structure and ground state.", "The crystal's structure is within 0.1 Å of space group P6_3/mmc.", "r²SCAN can choose the wrong magnetic order, or give one to a crystal that really has none."], "caution": "The crystal's structure or ground state is in some doubt; see the notes after the results.", "values": {"formation_energy_with_its_atom_put_in_its_element_eV": 1.75, "the_same_with_no_atom_moved_eV": 1.99, "element_as": "bcc V (space group Im-3m)", "change_of_net_moment_muB": null}, "structure": {"cell": {"a": 3.483, "b": 6.154, "c": 5.848}, "sites": [["V", "4a", 0, 0, 0], ["S", "4c", 0, 0.3296, 0.25]], "relaxed_in": "r²SCAN", "starting_structure": "a measured one from the Crystallography Open Database"}, "ground_state": {"method": "r²SCAN", "program": "dft", "energy_above_hull_meV_per_atom": 0, "magnetic_order": "antiferromagnetic"}, "notes_on_the_results": {"notes": ["Relaxing moves the nearest atoms: 6 S by 0.01 Å outwards; 2 V by 0.12 Å inwards.", "It has a net moment of 1.55 μB. This cell's electrons don't divide between the spins in whole numbers, as a lone defect's would, so its moment is unsure. The crystal's gap in r²SCAN is 1.20 eV, and the vacancy leaves 2.0 empty states about 0.1 eV above the valence band.", "A learned potential (PET-OMat) gave DFT its first guess, and found no other low minimum by pushing the atoms around this vacancy. Six further starting structures for DFT had a new bond or two between the vacancy's anions. Those gave no clearly lower form.", "The remaining notes are on the crystal's structure and ground state.", "Its volume ends 11% larger than in the measured structure from which it began, which is beyond the usual error.", "The crystal's relaxation began in space group Pnma with 8 atoms in the primitive cell, and ended within 0.03 Å of the higher symmetry of space group Cmcm.", "In its magnetic order, a distortion shifts atoms by up to 0.09 Å, which is averaged out in the structure that is given.", "Without a U, the gap in r²SCAN of a compound with moments on an open d shell can be several times too narrow."]}, "run_times": {"this_property": ["The learned potential PET-OMat, relaxations of a supercell with a vacancy (63 atoms, 1 defect position): 61 s on 16 vCPUs (AMD EPYC).", "r²SCAN relaxation in a fixed cell, 8 runs (8 k-points, spin-polarised): from 45 s (64 atoms, 4 steps) to 2.4 min (63 atoms, 8 steps) on 16 vCPUs (AMD EPYC), summing to 13 min.", "r²SCAN single point, 9 runs (63 atoms, spin-polarised): from 35 s to 72 s (both of those: 8 k-points) on 16 vCPUs (AMD EPYC), summing to 8.6 min.", "r²SCAN single point, 2 runs (16 atoms, spin-polarised): 12 s (32 k-points) and 16 s (64 k-points) on 4 vCPUs (AMD EPYC).", "Together these used 6.1 vCPU-hours.", "Its runs, timed or not, include those on the perfect crystal, but not any shared ones behind its element's energy."]}}